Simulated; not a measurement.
{"formula": "Fe5(PO4)4", "space_group": "P-1", "property": "a calculation that gave no result", "of": {"calculation": "a slab", "settings": {"faces": 3, "most_electrons": 3000, "hybrid_electrons": 1650, "states": true, "thickness": 12, "hybrid": true}, "face": "(0 1 0)", "cut": "1 of 2"}, "method": {"name": "a slab, for the crystal as relaxed in r²SCAN+U (U = 2.5 eV on Fe)", "program": "dft"}, "notes": ["The remaining notes are on the crystal's structure and ground state.", "In our tests on oxides, the gap in r²SCAN with a U missed measured ones by 0.5 eV on average, and was about as often too wide as too narrow.", "r²SCAN+U can choose the wrong magnetic order, or give one to a crystal that really has none."], "caution": "Some of these results are doubtful; see the notes after them.", "structure": {"cell": {"a": 5.126, "b": 7.943, "c": 8.26, "alpha": 111.87, "beta": 91.4, "gamma": 101.01}, "sites": [["Fe", "1a", 0, 0, 0], ["Fe", "2i", 0.1069, 0.2432, 0.7712], ["Fe", "2i", 0.3506, 0.5827, 0.3339], ["P", "2i", 0.1444, 0.2029, 0.4316], ["P", "2i", 0.3615, 0.6949, 0.9791], ["O", "2i", 0.0634, 0.0194, 0.2705], ["O", "2i", 0.0877, 0.751, 0.4564], ["O", "2i", 0.2147, 0.6626, 0.1329], ["O", "2i", 0.2349, 0.8208, 0.9198], ["O", "2i", 0.2759, 0.3556, 0.3752], ["O", "2i", 0.3328, 0.502, 0.8288], ["O", "2i", 0.3363, 0.2243, 0.9588], ["O", "2i", 0.34, 0.1806, 0.5675]], "relaxed_in": "r²SCAN+U (U = 2.5 eV on Fe)", "starting_structure": "a calculated one from the Materials Project"}, "ground_state": {"method": "r²SCAN+U", "program": "dft", "energy_above_hull_meV_per_atom": 20, "magnetic_order": "antiferromagnetic"}, "notes_on_the_results": {"notes": ["Those differ slightly, which adds to the error of any difference between the runs, and can by itself fail a check.", "The slab of (0 1 0) gave no values. A run needed more time or memory than it was given."]}, "run_times": {"this_calculation": ["The learned potential PET-OMat, first guess at the structure, which DFT may not use (50 atoms): 14 s on 4 vCPUs (Intel Xeon).", "The learned potential PET-OMat, screening and relaxations of candidate slabs, 8 runs: from 9 s (at most 96 atoms) to 27 min (at most 200 atoms, 13 faces) on 16 vCPUs, summing to 57 min.", "r²SCAN+U single point, with its SCF unconverged, 2 runs (150 atoms, 6 k-points, spin-polarised, cell with vacuum): 62 to 75 min each on 32 vCPUs (AMD EPYC).", "r²SCAN+U single point, out of memory (150 atoms, 6 k-points, spin-polarised, cell with vacuum): 10 s on 32 vCPUs (AMD EPYC).", "r²SCAN+U relaxation in a fixed cell, with its SCF unconverged, 2 runs (200 atoms, 2 k-points, spin-polarised, cell with vacuum): 34 to 54 min each on 32 vCPUs (AMD EPYC).", "r²SCAN+U relaxation in a fixed cell, with its SCF unconverged (100 atoms, 4 k-points, spin-polarised, cell with vacuum): 16 min on 16 vCPUs (AMD EPYC).", "r²SCAN+U relaxation in a fixed cell, out of memory (200 atoms, 2 k-points, spin-polarised, cell with vacuum): 16 s on 32 vCPUs (AMD EPYC).", "r²SCAN+U single point, 7 runs (spin-polarised): from 26 s (50 atoms, 24 k-points) to 13 min (150 atoms, 6 k-points, cell with vacuum) on 16 vCPUs (AMD EPYC), summing to 27 min.", "r²SCAN+U single point, unfinished (150 atoms, 42 k-points, spin-polarised, cell with vacuum): 43 min on 32 vCPUs (AMD EPYC).", "r²SCAN+U relaxation in a fixed cell (100 atoms, 4 k-points, spin-polarised, cell with vacuum, 7 steps): 2.1 h on 32 vCPUs (AMD EPYC).", "r²SCAN+U relaxation in a fixed cell, 3 runs (spin-polarised): from 74 s (50 atoms, 24 k-points, 7 steps) to 15 min (150 atoms, 9 k-points, cell with vacuum, 8 steps) on 16 vCPUs (AMD EPYC), summing to 21 min.", "r²SCAN+U single point with band energies, 2 runs (spin-polarised): 22 s (50 atoms, 18 k-points, bands at 1 k-point) and 10 min (150 atoms, 12 k-points, bands at 14 k-points, cell with vacuum) on 16 vCPUs (AMD EPYC).", "HSE06 single point with band energies (50 atoms, 18 k-points, bands at 4 k-points, spin-polarised): 2.9 min on 32 vCPUs (Intel Xeon).", "HSE06 single point, with its SCF unconverged, 2 runs (100 atoms, 4 k-points, spin-polarised, cell with vacuum): 28 to 36 min each on 32 vCPUs (AMD EPYC).", "Together these used 282 vCPU-hours."]}}